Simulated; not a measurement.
{"formula": "Ni4PdPt3", "space_group": "P4mm", "property": "plasma frequency and Fermi velocity", "method": {"name": "r²SCAN", "program": "The DFT code and BoltzTraP2 26.3.1", "known_error": "In our tests on 28 metals, its plasma frequencies missed the measured ones by 13% in the median and were mostly too high, most of all in the magnets Fe and FeSn, at 1.7 and 2.6 times the measured."}, "notes": ["BoltzTraP2 interpolated the bands from 200 irreducible k-points. The sums over the Fermi surface are at 300 K, without spin–orbit coupling. The plasma frequency is Drude's, unscreened. All electrons are taken to have one mean free path λ, which isn't calculated. Correlations that make electrons heavier are left out.", "These are the figures of the magnetic order that is given, and can change much with that order.", "The remaining notes are on the crystal's structure and ground state.", "r²SCAN can give a metal moments that are too large, or that the real one lacks, and can choose the wrong order."], "structure": {"cell": {"a": 2.707, "c": 14.228}, "sites": [["Ni", "1a", 0, 0, 0], ["Ni", "1a", 0, 0, 0.2519], ["Ni", "1a", 0, 0, 0.5039], ["Ni", "1b", 0.5, 0.5, 0.6069], ["Pd", "1a", 0, 0, 0.7307], ["Pt", "1b", 0.5, 0.5, 0.1259], ["Pt", "1b", 0.5, 0.5, 0.3775], ["Pt", "1b", 0.5, 0.5, 0.8767]], "relaxed_in": "r²SCAN", "starting_structure": "a calculated one, made by putting other elements into a structure from the Materials Project or the Crystallography Open Database and relaxing it with the learned potential PET-OMat"}, "values": {"plasma_frequency_eV": 6.03, "rms_fermi_velocity_1e5_m_per_s": 4.5, "resistivity_times_mean_free_path_1e-16_ohm_m2": 7.73, "lowest_plasma_frequency_eV": 4.85, "highest_plasma_frequency_eV": 6.55, "resistivity_times_mean_free_path_along_best_axis_1e-16_ohm_m2": 6.44, "resistivity_times_mean_free_path_along_worst_axis_1e-16_ohm_m2": 12.9, "spin_polarisation_of_current_percent": 41}, "ground_state": {"method": "r²SCAN", "program": "dft", "energy_above_hull_meV_per_atom": 24, "magnetic_order": "ferromagnetic"}, "notes_on_the_results": {"notes": ["The plasma frequency is 6.55 eV in the ab plane and 4.85 along c, with a root mean square of 6.03.", "The resistivity times λ is 6.44 × 10⁻¹⁶ Ω m² in the ab plane and 12.9 along c, with a harmonic mean of 7.73.", "The mean plasma frequency is 5.06 eV for the majority spin and 3.29 eV for the minority spin, which add in squares. In these sums the two spins have 0.18 and 0.72 states per eV and atom, with root-mean-square velocities of 8.43 and 2.74 × 10⁵ m/s. With one relaxation time, the current's spin polarisation is 41%, in favour of the majority spin."]}, "run_times": {"this_property": ["r²SCAN single point with band energies, 3 runs (8 atoms, 900 k-points, spin-polarised): from 26 s (bands at 84 k-points) to 46 s (bands at 320 k-points) on 16 vCPUs (AMD EPYC), summing to 1.9 min.", "BoltzTraP2, band interpolation and Boltzmann transport, 2 runs (8 atoms): 49 s (29 bands, 200 irreducible k-points) and 65 s (28 bands, 84 irreducible k-points) on 4 vCPUs (AMD EPYC).", "Together these used 37 vCPU-minutes."]}}